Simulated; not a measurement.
{"formula": "Ti2VNi", "space_group": "P4/mmm", "property": "magnetocrystalline anisotropy and orbital moments", "method": {"name": "r²SCAN with spin–orbit coupling, in the projected form, by second variation, summed by tetrahedra", "program": "dft", "known_error": "On 20 ferromagnetic metals in our tests, given their measured structures and orders, it had the measured easy direction for 16 and the anisotropy constant within a factor of two for 10, but another order can reverse its sign. r²SCAN has no unique form for spins that can tilt. On 60 random magnets with small cells, in the DFT code but with smearing, older PAW data and coarser k-meshes, the spin–orbit part in its multicollinear form, which we trust less, differed from the projected form's by a median of 21%, and had the other sign for 6. In the projected form, second variation came within 10% of self-consistent runs for 56 of the 58 of those that had both."}, "notes": ["In the calculated order, spins are opposed in all of the V–V pairs at 3.06 Å and in none at 4.32 Å. The real crystal's pattern can be another.", "The anisotropy is for 0 K, and includes the dipolar energy. We haven't tested the orbital moments against measurements.", "The remaining notes are on the crystal's structure and ground state.", "A non-collinear magnetic order, of which none was calculated, may be lower.", "r²SCAN can give a metal moments that are too large, or that the real one lacks, and can choose the wrong order."], "values": {"anisotropy_constant_MJ_per_m3": 0.043, "anisotropy_energy_meV_per_magnetic_atom": 0.016, "easy_axis": "c", "direction_is_clear_of_the_k_point_error": true, "orbital_moments_μB": {"spins along c": {"V": -0.016, "Ni": 0.007}, "spins along a": {"V": -0.016, "Ni": 0.01}}}, "structure": {"cell": {"a": 3.058, "c": 6.151}, "sites": [["Ti", "2g", 0, 0, 0.2599], ["V", "1c", 0.5, 0.5, 0], ["Ni", "1d", 0.5, 0.5, 0.5]], "relaxed_in": "r²SCAN", "starting_structure": "a calculated one from the Alexandria database"}, "ground_state": {"method": "r²SCAN", "program": "dft", "energy_above_hull_meV_per_atom": 13, "magnetic_order": "antiferromagnetic"}, "notes_on_the_results": {"notes": ["Spin–orbit coupling is added to the collinear state by second variation. In r²SCAN the spin moments within atomic spheres are V ±1.57, Ni ±0.17 μB.", "The easy axis is c. Spins at right angles to it, along a, cost 0.0156 meV per magnetic atom more, so K = 0.043 MJ/m³, to within about 0.003 from the k-points and how they are summed.", "In meV per magnetic atom, the energy along a less that along c is made of +0.0050 from spin–orbit coupling in second variation with smearing, −0.0009 from removing the smearing and +0.0115 from the dipolar fields between the atoms (without a sample's shape). Half the change in each element's spin–orbit energy is Ti +0.0077, V +0.0000, Ni −0.0024. That splits what two elements cause together equally between them, and would add up to the first part if second order were exact.", "Orbital moments are means over a site's atoms, projected on orthogonalised (Löwdin) atomic orbitals, in second variation, and positive where parallel to the atom's spin.", "The dipolar part is summed over the spin density of the run without spin–orbit coupling. It leaves out each atom's field on itself, taking an atom to be all the points that lie nearest to it. With touching spheres as the atoms, it would be +0.0114 meV per magnetic atom, in place of +0.0115.", "In its projected form, r²SCAN sees the spin density only along the direction that is being tested, so a tilt of the spins away from that direction has no exchange field.", "The finest k-mesh has 3,456 points. The directions' energies are summed on it by tetrahedra, which have no smearing but converge more slowly with the k-mesh. The density, the spin and orbital moments and the elements' shares have a Gaussian smearing of 0.1 eV. The PAW data and the cutoff, of 528 eV, are the defaults of the DFT code."]}, "run_times": {"this_property": ["r²SCAN single point (8 atoms, 432 k-points, spin-polarised): 31 s on 4 vCPUs (Intel Xeon).", "NumPy and SciPy, dipolar sum over the spin density: 6 s on 4 vCPUs (Intel Xeon).", "r²SCAN single point with force-theorem magnetic anisotropy, continued from the converged state (8 atoms, 432 k-points, 3,456-point k-mesh for the non-self-consistent bands, spin-polarised): 3.8 min on 4 vCPUs (Intel Xeon).", "Together these used 18 vCPU-minutes."]}}